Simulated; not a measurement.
{"formula": "Ni2Cu", "space_group": "Immm", "property": "Bader charges", "method": {"name": "r²SCAN, with Bader's analysis of the density", "program": "our DFT code", "known_error": "In our tests on over 100 crystals, our DFT code's and VASP's mean charges of an element differed by 0.01 e in the median, and by about 0.3 e at most, in perchlorates, where our DFT code's match a calculation with all the electrons."}, "notes": ["A Bader charge is not an oxidation state: in a salt it's usually smaller, and in an alloy it also counts how the atoms share the space.", "Our own script averages the atoms' charges, and gives any maximum of the density on a bond between two like atoms of a non-metal or metalloid to those atoms.", "Electrons between the atoms, as in an electride, count as an atom's unless the density has a maximum there.", "The remaining notes are on the crystal's structure and ground state.", "r²SCAN can give a metal moments that are too large, or that the real one lacks, and can choose the wrong order."], "caution": "The crystal's structure or ground state is in some doubt; see the notes after the results.", "values": {"mean_charges_e": {"Ni": -0.01, "Cu": 0.02}, "mean_basin_volumes_Å3": {"Ni": 10.8, "Cu": 10.7}}, "structure": {"cell": {"a": 2.484, "b": 3.497, "c": 7.458}, "sites": [["Ni", "4i", 0, 0, 0.3312], ["Cu", "2a", 0, 0, 0]], "relaxed_in": "r²SCAN", "starting_structure": "a calculated one from the Alexandria database"}, "ground_state": {"method": "r²SCAN", "program": "our DFT code", "energy_above_hull_meV_per_atom": 60, "magnetic_order": "ferromagnetic"}, "notes_on_the_results": {"notes": ["The remaining notes are on the crystal's structure and ground state.", "Another structure of this formula, one from Alexandria in space group P-3m1, lies 23 meV per atom below the crystal."]}, "run_times": {"this_property": ["Our DFT code, r²SCAN single point with Bader charges (3 atoms, 7,680 k-points, spin-polarised): 58 s on 16 vCPUs (Intel Xeon)."]}}